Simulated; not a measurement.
{"formula": "Cs2Mn(SO4)F3", "space_group": "P2_1/c", "property": "refractive index and optical absorption", "method": {"name": "r²SCAN+U by independent particles, moved to HSE06's gap, without excitons, local fields, phonons or spin–orbit coupling", "program": "dft", "known_error": "We have no test on magnets, and in our tests on 54 other crystals with direct gaps over 1.2 eV, it missed the refractive index measured below the gap by 3% on average."}, "notes": ["In a magnet one shift for all transitions is crude, and those within an ion's own shell, which colour many such crystals, are missing.", "The onsets share the error of HSE06's gap. In our tests on 44 magnetic insulators of 3d metals, HSE06 missed the measured gap, mostly an edge of absorption, by 0.7 eV on average, and was usually too wide.", "Coordinates of k are in the reciprocal axes of the conventional cell.", "The remaining notes are on the crystal's structure and ground state.", "In our tests on oxides, the gap in r²SCAN with a U missed measured ones by 0.5 eV on average, and was about as often too wide as too narrow.", "r²SCAN+U can choose the wrong magnetic order, or give one to a crystal that really has none."], "values": {"refractive_index_at_long_wavelengths": 1.57, "electronic_permittivity": 2.46, "refractive_index_at_589_nm": 1.59, "refractive_index_at_589_nm_by_polarisation": {"at 32° from a": 1.55, "along b": 1.6, "at 35° from c": 1.61}, "birefringence_at_long_wavelengths": 0.05, "birefringence_at_589_nm": 0.06, "abbe_number": 48, "onset_of_direct_absorption_at_1_per_μm_eV": 3.77, "onset_above_band_gap_eV": 0.12, "onset_of_direct_absorption_at_10_per_μm_eV": 4.51, "direct_absorption_at_589_nm_per_μm": 0, "efficiency_of_an_ideal_solar_cell_0.5_μm_thick_by_direct_absorption_percent": 0.1}, "structure": {"cell": {"a": 7.427, "b": 11.654, "c": 9.235, "beta": 92.79}, "sites": [["Cs", "4e", 0.2061, 0.1859, 0.3282], ["Cs", "4e", 0.286, 0.6879, 0.8208], ["Mn", "2a", 0, 0, 0], ["Mn", "2b", 0.5, 0, 0], ["S", "4e", 0.2519, 0.0023, 0.7066], ["O", "4e", 0.1048, 0.0492, 0.7936], ["O", "4e", 0.1856, 0.5924, 0.1149], ["O", "4e", 0.3303, 0.0954, 0.6244], ["O", "4e", 0.3965, 0.5491, 0.3102], ["F", "4e", 0.0254, 0.6529, 0.4627], ["F", "4e", 0.2378, 0.0042, 0.0906], ["F", "4e", 0.482, 0.1519, 0.9517]], "relaxed_in": "r²SCAN+U (U = 1.7 eV on Mn)", "starting_structure": "a measured one from the Crystallography Open Database"}, "ground_state": {"method": "r²SCAN+U", "program": "dft", "energy_above_hull_meV_per_atom": 0, "magnetic_order": "antiferromagnetic"}, "notes_on_the_results": {"notes": ["Every transition is moved up by 1.62 eV, which makes the least direct gap 3.68 eV, as in HSE06. The band gap in HSE06 is 3.65 eV, and without phonons nothing is absorbed between the two.", "The transition across r²SCAN+U's least direct gap, at the zone-boundary point k = (0.5, 0.5, 0), is forbidden or nearly so: its Kane energy 2|p|²/m is under 0.01 eV. No transition at that point up to 3.0 eV higher has a mean Kane energy of 1 eV.", "Some polarisation reaches 1 per μm at 3.73 eV, and each has done so by 4.52 eV. But they don't all reach it at once until 6.04 eV.", "Up to 11 eV, the mean ε₂, smoothed by 0.1 eV, has 7 peaks, of which the lowest in energy and the most prominent are 0.64 at 4.8 eV, 0.73 at 6.6 eV, 1.2 at 7.3 eV and 0.95 at 8.7 eV."]}, "run_times": {"this_property": ["HSE06 single point with band energies (44 atoms, 12 k-points, bands at 6 k-points, spin-polarised): 1.8 min on 32 vCPUs (AMD EPYC).", "r²SCAN+U single point with independent-particle optics (44 atoms, 48 k-points, 24-point k-mesh for the optics, 345 bands, k·p interpolation between the k-points, spin-polarised): 2.8 min on 16 vCPUs (AMD EPYC).", "r²SCAN+U single point with independent-particle optics (44 atoms, 48 k-points, 1 k-point for the optics, 87 empty bands, spin-polarised): 3.0 min on 16 vCPUs (AMD EPYC).", "Together these used 2.5 vCPU-hours."]}}